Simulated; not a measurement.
{"property": "migration barrier of a dopant or an impurity", "host": "GeO2", "host_structure": "α-quartz", "guest": "Ta", "defect": "interstitial Ta", "charge": 5, "unpaired_electrons": 0, "choice_of_charge": "A rough first look in r²SCAN tried the charges +5, +4, +3 and +2. This one was taken as the lowest of those over part of the gap. It needn't be the stable one at a given Fermi level.", "definition": "The highest point of the lowest path that was found on which the guest can travel without end in at least one direction, counted from the defect's lowest form (a form is a relaxed local minimum), at a fixed charge and spin. As for diffusion in equilibrium, the path needn't pass through that form, though a guest that starts there has to get out of it first. The guest may take a host atom's site while that atom stays beside it (within 3.3 Å for the lowest form, unless the path has a lower one, and about 4.7 Å on the way, or 0.3 Å more in the larger cell). It leaves out the energy to form the defect, and any trapping at others.", "method": "Plane-wave PAW DFT in our DFT code, on the host's r²SCAN lattice, with the supercell fixed and all atoms free. Forms were relaxed from many starts and joined by climbing-image elastic bands, in r²SCAN at 420 eV, in 72 sites with one mean-value k-point. The search then went on from its low forms and hops in 243 sites with the Γ point. In all it took 262 relaxations and 319 bands in r²SCAN. r²SCAN's barrier is from single points on the deciding structures, at 520 eV with one mean-value k-point. HSE06's adds to each of those the change from r²SCAN to HSE06 in the 72-site cell, where both relaxed the forms and the bands. HSE06 had no search of its own. The barrier has no spin polarisation. Single points at 420 eV, with the searches' k-points, then tested the lowest form and the highest saddle against r²SCAN's triplet and, if that lay under 2.5 eV above, against a start with opposite spins. Warnings about magnetism can come from those. A charged cell has a uniform background, and no correction, which would nearly cancel in a barrier. There is no zero-point, thermal, spin–orbit or added dispersion term.", "known_errors": "Against measured barriers of interstitials, r²SCAN missed 13 in covalent semiconductors, mostly silicon, by 0.11 eV on average (at worst 0.75 too low); 5 of H, Li and He in TiO₂, SnO₂ and In₂O₃ by 0.42 eV on average (at worst 1.15 too low); and 10 loosely measured ones, most in nitrides, by 0.43 eV on average (at worst 1.15 too low). HSE06 did about as well. None was of a halogen or in HfO₂, ZrO₂ or Al₂O₃, and a measured barrier can include trapping or be along a harder direction. The search can miss a lower form or path. A second one, with other random starts and twice the effort, moved 3 of 97 barriers by over 0.1 eV. VASP, on the same structures, came within 0.02 eV of 18 r²SCAN barriers of closed-shell defects in hosts with a gap, on average, and 0.11 at worst.", "doubts": ["Some of these results are doubtful; see the notes after them."], "migration_barrier_eV": {"r2SCAN": 1.93, "HSE06": 1.96}, "r2SCAN_barrier_is_for_travel": "in all three dimensions", "directions": {"about": "These are r²SCAN's as relaxed, and those by extent count from form A. Directions and planes are in the conventional cell, and stand for their equivalents, which together may span more dimensions than one path does. All but the lowest had a lighter search, and so are upper bounds.", "r2SCAN_barriers_by_extent_of_travel_eV": {"in all three dimensions": 1.93}}, "path": {"about": "Structures and energies here are r²SCAN's as relaxed, before the final single points, and energies count from form A. A letter stands for all of a form's copies by symmetry, and a hop may be taken either way. Up to five of the lowest forms are listed, with those on the path. Other atoms than those named may lie well off their sites.", "forms": {"A": {"r2SCAN_energy_eV": 0.0, "is": "Ta between the sites. Nearest to the guest are 3 O at 1.83 to 1.87 Å and 2 O at 2.21 to 2.26 Å."}, "B": {"r2SCAN_energy_eV": 0.27, "is": "Ta between the sites, with a displaced Ge atom 3.3 Å from it. Nearest to the guest are 4 O at 1.84 to 1.92 Å."}, "C": {"r2SCAN_energy_eV": 0.55, "is": "Ta between the sites, with a displaced Ge atom 3.0 Å from it. Nearest to the guest are 3 O at 1.82 to 1.88 Å and 2 O at 2.08 to 2.17 Å."}, "D": {"r2SCAN_energy_eV": 0.56, "is": "Ta between the sites. Nearest to the guest are 2 O at 1.81 Å and 4 O at 2.16 to 2.17 Å."}, "E": {"r2SCAN_energy_eV": 0.58, "is": "Ta between the sites. Nearest to the guest are 4 O at 1.82 to 2.02 Å."}, "F": {"r2SCAN_energy_eV": 0.63, "is": "Ta between the sites. Nearest to the guest are 5 O at 1.81 to 2.25 Å."}, "G": {"r2SCAN_energy_eV": 0.7, "is": "Ta between the sites, with a displaced Ge atom 3.2 Å from it. Nearest to the guest are 4 O at 1.84 to 1.94 Å."}, "H": {"r2SCAN_energy_eV": 0.85, "is": "Ta between the sites. Nearest to the guest are 3 O at 1.81 to 1.93 Å and 2 O at 2.19 Å."}, "I": {"r2SCAN_energy_eV": 0.93, "is": "Ta between the sites. Nearest to the guest are 2 O at 1.81 to 1.85 Å and 3 O at 2.06 to 2.12 Å."}, "J": {"r2SCAN_energy_eV": 0.97, "is": "Ta between the sites. Nearest to the guest are 6 O at 1.79 to 2.22 Å."}, "K": {"r2SCAN_energy_eV": 1.0, "is": "Ta between the sites. Nearest to the guest are 1 O at 1.78 Å and 5 O at 2.03 to 2.20 Å."}}, "hops": [{"hop": 1, "between": ["A", "I"], "largest_moves": "Ge by 1.3 Å", "r2SCAN_energies_along_it_eV": [0.0, 0.24, 1.03, 0.95, 0.93]}, {"hop": 2, "between": ["I", "K"], "largest_moves": "Ge by 1.3 Å and Ta by 0.8 Å", "r2SCAN_energies_along_it_eV": [0.93, 1.03, 1.04, 1.38, 1.07, 1.0]}, {"hop": 3, "between": ["K", "J"], "largest_moves": "Ge by 1.2 Å and Ta by 0.5 Å", "r2SCAN_energies_along_it_eV": [1.0, 1.06, 1.39, 1.04, 0.97]}, {"hop": 4, "between": ["C", "J"], "largest_moves": "Ge by 1.3 Å and Ta by 0.5 Å", "r2SCAN_energies_along_it_eV": [0.55, 0.59, 0.69, 1.24, 1.03, 0.97]}, {"hop": 5, "between": ["G", "C"], "largest_moves": "Ta by 1.6 Å and Ge by 1.2 Å", "r2SCAN_energies_along_it_eV": [0.7, 0.83, 1.18, 1.93, 1.56, 1.03, 0.66, 0.55], "is_the_highest": true}, {"hop": 6, "between": ["H", "G"], "largest_moves": "Ge by 1.2 Å and Ta by 0.6 Å", "r2SCAN_energies_along_it_eV": [0.85, 0.93, 1.13, 0.83, 0.7]}, {"hop": 7, "between": ["F", "H"], "largest_moves": "Ge by 1.2 Å", "r2SCAN_energies_along_it_eV": [0.63, 0.72, 1.14, 0.89, 0.85]}, {"hop": 8, "between": ["F", "A"], "largest_moves": "Ge by 1.3 Å", "r2SCAN_energies_along_it_eV": [0.63, 0.78, 0.45, 0.06, 0.0]}], "a_sequence_of_hops_that_repeats": [1, 2, 3, 4, 5, 6, 7, 8], "at_the_highest_saddle": "Nearest to the guest are 4 O at 1.82 to 2.12 Å."}, "r2SCAN_as_relaxed_by_sites_in_the_supercell_eV": {"72": 1.55, "243": 1.93, "72, for the larger cell's form and saddle": 1.66}, "structures": {"about": "The cells are the host's r²SCAN ones. The atoms are those within 4.5 Å of the guest, in Å from it, as r²SCAN relaxed them. The saddle needn't lie beside the lowest form.", "space_group": "P3_121 (152)", "conventional_cell_ang": [[4.986, 0.0, 0.0], [-2.493, 4.318, 0.0], [0.0, 0.0, 5.677]], "supercell_ang": [[-7.48, 12.955, 0.0], [-7.48, -12.955, 0.0], [0.0, 8.637, 17.032]], "lowest_form": ["Ta 0.00 0.00 0.00", "O -0.60 1.72 -0.19", "O -1.55 -0.82 0.52", "O 0.86 -0.01 1.66", "O 1.97 0.33 -0.96", "O -0.42 -1.16 -1.89", "O 1.37 -2.04 -0.30", "Ge 2.89 -1.16 -0.53", "Ge 0.33 -2.79 -1.58", "Ge 0.16 0.01 3.29", "Ge -3.32 -0.79 0.28", "O -1.49 1.06 -2.95", "Ge -0.46 3.46 0.33", "O -1.01 1.25 3.14", "Ge -0.62 -0.34 -3.52", "O 1.20 3.39 0.82", "Ge 2.88 1.83 -1.54", "O -3.63 0.30 -1.05", "O 1.67 2.91 -2.07", "O -0.80 -3.86 -0.88", "O 3.76 -1.21 0.91", "O -0.62 -1.45 3.75", "O 0.99 -0.04 -4.02", "Ge -3.18 1.10 -2.50", "O -3.91 -0.15 1.77", "O 3.84 2.08 -0.13", "O 1.22 -3.23 2.82", "O -1.41 3.89 1.72", "O -3.80 -2.38 -0.18", "O 1.27 -3.13 -2.97"], "highest_saddle": ["Ta 0.00 0.00 0.00", "O -1.81 0.11 -0.17", "O 0.43 1.27 1.27", "O 0.95 -1.39 -0.95", "O 1.15 1.02 -1.46", "O 0.21 -1.65 1.66", "Ge 2.50 -0.62 -1.28", "O 2.97 0.02 0.25", "Ge -0.50 1.61 2.75", "O -1.34 0.10 3.05", "O -1.64 -0.43 -3.08", "Ge -3.63 0.38 -0.41", "Ge -0.49 -1.39 3.37", "Ge 0.97 -3.33 1.35", "O -1.68 -2.83 -1.79", "Ge 1.86 2.62 -2.08", "O -2.00 3.24 -0.83", "Ge -1.20 -2.09 -3.26", "O -2.19 -3.28 0.92", "O -1.71 2.77 2.43", "O 0.23 -4.09 -0.02", "O 2.64 -3.02 0.97", "Ge 3.90 0.86 1.51", "Ge -1.46 -3.99 -0.49", "O 2.89 3.09 -0.77", "O 0.95 1.65 3.90", "O 0.44 -2.08 -3.82", "O 3.16 2.38 1.97", "O 3.53 -2.30 -1.47", "O -3.84 1.43 -1.77"]}, "notes_on_the_results": {"doubts": ["r²SCAN's barrier changed by +0.38 eV from the smaller supercell to the larger, so it may not be converged in the cell's size."]}, "warnings_in_any_run_including_those_set_aside": {"cutoff_below_recommended": "The cutoff of 420 eV is below the recommended 500 eV.", "changed_orbitals": "An atom's p, d or f electrons moved to other orbitals or atoms between two SCF runs.", "lost_moment": "An atom or the cell lost its initial magnetic moment.", "neb_end_point": "The last end point is at least 0.074 eV higher than another geometry on the same side of the energy maximum, so the barrier from this end point is underestimated.", "barrier_in_doubt": "The path is highest at an end point, so it has no barrier, to the accuracy of force_tolerance.", "neb_electronic_states": "The barrier may be based on energies from two different electronic states."}, "run_times": ["a first look at one charge, with several r²SCAN relaxations side by side, in our DFT code (73 atoms): 246 s on 16 vCPUs (AMD EPYC).", "a stretch of the search, which is many r²SCAN relaxations and elastic bands, in our DFT code, 6 runs (73 to 244 atoms): 3,006 to 6,243 s each on 16 vCPUs (AMD EPYC).", "r²SCAN single point, in our DFT code, 2 runs (73 atoms): 14 to 15 s each on 16 vCPUs (AMD EPYC).", "r²SCAN single point, at the higher cutoff and on the finer mesh, in our DFT code, 4 runs (244 atoms): 76 to 79 s each on 16 vCPUs (AMD EPYC).", "relaxations in r²SCAN and then in HSE06, in our DFT code (73 atoms): 103 s on 16 vCPUs (AMD EPYC).", "elastic bands in r²SCAN and then in HSE06, with their ends' relaxations, in our DFT code, 3 runs (73 atoms): 337 to 429 s each on 16 vCPUs (AMD EPYC).", "HSE06 single point, in our DFT code (73 atoms): 47 s on 16 vCPUs (AMD EPYC).", "r²SCAN single points that test a closed shell against spin-polarised states, in our DFT code, 3 runs (73 to 244 atoms): 30 to 192 s each on 16 vCPUs (AMD EPYC)."]}